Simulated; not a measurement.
{"formula": "Li2SrIrF8", "space_group": "P-1", "property": "magnetic ground state among collinear orders", "method": {"name": "r²SCAN", "program": "The DFT code, and the DFT code for spin–orbit coupling, in r²SCAN's locally collinear form", "known_error": "On insulators without a U in our tests, it told rightly whether a magnet has a net moment or is an antiferromagnet in 124 of 135, missed measured ordered moments by 0.4 μB on average, and gave an order to 9 of 22 that really have none. Its competing phases and elements may have used any of our builds. Put on one zero, their energies agreed within 0.13 meV per atom in nine of ten, but about one magnetic run in fifty ended in another state."}, "notes": ["The moments are spins alone, and a site's is that within a sphere whose radius is about 0.4 of its atom's shortest bond. That holds only a third to three quarters of a 4d or 5d ion's spin.", "A label such as F2 counts that element's sites, in the structure's order.", "The values with spin–orbit coupling rest on a further run, with no atom moved and the spins started along c. All the others leave it out.", "The magnetic orders were compared without spin–orbit coupling, which is strong on Ir, and can change which is lowest."], "caution": "Some of these results are doubtful; see the notes after them.", "values": {"magnetic_order": "antiferromagnetic", "kind_of_order_is_decided_in_this_method": true, "net_moment_μB_per_formula_unit": 0.0, "site_moments_μB": {"Ir": [0.5, -0.5], "F2": [0.06, -0.06], "F3": [0.06, -0.06]}, "with_spin_orbit": {"sizes_of_spin_moments_μB": {"Ir": 0.31}}, "without_it_on_the_same_k_points": {"sizes_of_spin_moments_μB": {"Ir": 0.5}}, "list_of_orders": [{"order": "the ground state's order (spins opposed in all of the Ir–Ir pairs at 4.38 Å, none at 5.42 Å and none at 7.37 Å)", "energy_meV_per_magnetic_atom": -2.1}, {"order": "spins opposed in all of the Ir–Ir pairs at 4.38 Å, none at 5.42 Å and all at 7.37 Å", "energy_meV_per_magnetic_atom": -2.1}, {"order": "spins opposed in all of the Ir–Ir pairs at 4.38 Å, all at 5.42 Å and all at 7.37 Å", "energy_meV_per_magnetic_atom": -2.1}, {"order": "spins opposed in all of the Ir–Ir pairs at 4.38 Å, all at 5.42 Å and none at 7.37 Å", "energy_meV_per_magnetic_atom": -2.1}, {"order": "parallel spins", "energy_meV_per_magnetic_atom": 0}]}, "structure": {"cell": {"a": 4.377, "b": 5.417, "c": 7.365, "alpha": 69.88, "beta": 86.23, "gamma": 90.1}, "sites": [["Li", "2i", 0.5062, 0.3925, 0.1851], ["Sr", "1a", 0, 0, 0], ["Ir", "1b", 0, 0, 0.5], ["F", "2i", 0.1007, 0.7502, 0.7595], ["F", "2i", 0.1493, 0.8015, 0.3412], ["F", "2i", 0.3567, 0.2264, 0.4396], ["F", "2i", 0.4724, 0.2644, 0.9788]], "relaxed_in": "r²SCAN", "starting_structure": "a calculated one from the Alexandria database"}, "ground_state": {"method": "r²SCAN", "program": "The DFT code, and the DFT code for spin–orbit coupling, in r²SCAN's locally collinear form", "energy_above_hull_meV_per_atom": 76}, "notes_on_the_results": {"notes": ["By their coarse meshes of k-points, the list's energies can be several meV off.", "The crystal's relaxation moved far from the starting structure.", "Spins are opposed in all of the Ir–Ir pairs at 4.38 Å and in none at 5.42 Å. The spins form alternating (100) layers, 4.4 Å apart.", "This is the lowest state found from 13 collinear starts. The list's distances and energies, per Ir, are from rougher runs with fewer k-points, on the structure relaxed from parallel spins. With the full k-points, and relaxed only where that promised a gain, this state lies 2.1 meV per Ir below parallel spins. Relaxing this order promised next to no gain, so its structure is the one to which the parallel start relaxed. The list leaves out further states, from 0.0 up.", "Without a U, the gap in r²SCAN of a compound with moments on an open d shell can be several times too narrow.", "The two runs' gaps are 0.92 eV with the coupling and 0.92 eV without it, and the gap that is given adds that change to the ground state's own. The spins' common axis was held where it started, and another may be lower in energy.", "With spin–orbit coupling, Ir's spin density can point many ways within each atom, and r²SCAN has no unique form for that. The run with it takes the locally collinear form, which follows the spin's direction at each point. The gap and Ir's spin can depend strongly on that choice, and on the code. The projected form, which is the DFT code's default and takes only the spin along one axis, tends to give narrower gaps, and the multicollinear form wider ones. None is known to be the most accurate.", "The integral of the spin density's size, whatever its direction, is 1.07 μB per formula unit with the coupling and 1.08 without it."]}}